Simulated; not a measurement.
{"formula": "Na3BiPu2S6", "space_group": "C2/m", "property": "refractive index and optical absorption", "method": {"name": "r²SCAN by independent particles, moved to HSE06's gap, without excitons, local fields, phonons or spin–orbit coupling", "program": "dft", "known_error": "We have no test on magnets, and in our tests on 54 other crystals with direct gaps over 1.2 eV, it missed the refractive index measured below the gap by 3% on average."}, "notes": ["Spin–orbit coupling, which is left out, splits a partly filled f shell, and may change the gap and this spectrum markedly.", "The onsets share the error of HSE06's gap. We have no test on such magnets, and in our tests on four magnetic dioxides of actinides HSE06 missed the measured gap by 0.3 eV on average.", "The remaining notes are on the crystal's structure and ground state.", "A partly filled 5f shell has several states in r²SCAN, and a calculation can end in one that is up to 0.1 eV per atom above the lowest, with another gap and another ranking of the magnetic orders.", "r²SCAN puts the filled 5f levels of plutonium too high and the empty ones too low, so the real gap may be much wider than r²SCAN's.", "With spin–orbit coupling a gap in r²SCAN is usually too narrow, so it needn't be nearer the real one than the gap without.", "r²SCAN can choose the wrong magnetic order, or give one to a crystal that really has none."], "caution": "Some of these results are doubtful; see the notes after them.", "values": {"refractive_index_at_long_wavelengths": 2.28, "electronic_permittivity": 5.2, "refractive_index_at_589_nm": 2.38, "refractive_index_at_589_nm_by_polarisation": {"perpendicular to the ab plane": 2.22, "at 29° from b": 2.44, "at 29° from a": 2.46}, "birefringence_at_long_wavelengths": 0.193, "birefringence_at_589_nm": 0.241, "abbe_number": 16, "onset_of_direct_absorption_at_1_per_μm_eV": 3.0, "onset_above_band_gap_eV": 0.17, "onset_of_direct_absorption_at_10_per_μm_eV": 4.38, "direct_absorption_at_589_nm_per_μm": 0, "efficiency_of_an_ideal_solar_cell_0.5_μm_thick_by_direct_absorption_percent": 5.0}, "structure": {"cell": {"a": 7.075, "b": 12.252, "c": 7.029, "beta": 109.6}, "sites": [["Na", "2a", 0, 0, 0], ["Na", "4g", 0, 0.3364, 0], ["Bi", "2d", 0, 0.5, 0.5], ["Pu", "4h", 0, 0.167, 0.5], ["S", "4i", 0.2421, 0, 0.7332], ["S", "8j", 0.2455, 0.3322, 0.7337]], "relaxed_in": "r²SCAN", "starting_structure": "a calculated one from the Alexandria database"}, "ground_state": {"method": "r²SCAN", "program": "dft", "energy_above_hull_meV_per_atom": 0, "magnetic_order": "antiferromagnetic"}, "notes_on_the_results": {"notes": ["Every transition is moved up by 2.02 eV, which makes the least direct gap 2.87 eV, as in HSE06. The band gap in HSE06 is 2.83 eV, and without phonons nothing is absorbed between the two.", "The transition across r²SCAN's least direct gap is forbidden or nearly so: its Kane energy 2|p|²/m is under 0.01 eV. The first transition at that point whose mean Kane energy is 1 eV or more lies 2.95 eV higher.", "Some polarisation reaches 1 per μm at 2.88 eV, and at 3.17 eV all of them do, a spread of 0.29 eV. The first polarisation lies at 30° from a and the last perpendicular to the ab plane, 90° apart. In between, the strongest absorption falls back to 0.91 per μm, at 2.96 eV.", "Up to 10 eV, the mean ε₂, smoothed by 0.1 eV, has peaks of 0.71 at 3.2 eV, 0.93 at 3.6 eV, 3.9 at 5.1 eV and 13 at 6.6 eV.", "Sunlight (AM1.5G) offers 2.9 mA/cm² above the band gap of 2.83 eV, of which a film 500 nm thick on a mirror, with no reflection at its front, absorbs 2.2. With only the radiative loss of a perfect absorber with that gap, a film's efficiency would be 5.0%. That is as uncertain as the absorption near the edge.", "The shift exceeds the gap that it corrects, so the strength of the absorption near the edge is uncertain. Where that absorption is strong, the index is uncertain too, even at long wavelengths. In a magnet one shift for all transitions is crude, and those within an ion's own shell, which colour many such crystals, are missing. Its magnetic order, with its orbitals, has less symmetry than the given structure, and so adds to any difference between polarisations. Domains, or warmth, would average that part out. With Bi and Pu, spin–orbit coupling could lower the edge by anything from almost nothing to about 1.2 eV, and no value from this spectrum is corrected for that. If p, d or f levels of Bi and Pu form a band edge, spin–orbit coupling mixes them, which can brighten a weak or forbidden transition, though not one that parity forbids, and can shrink the spread between polarisations. r²SCAN misplaces the f levels of Pu, so the transitions from or to them are unreliable.", "The remaining notes are on the crystal's structure and ground state.", "The ground state's moments on plutonium are the spins alone, without the orbital moments that spin–orbit coupling brings. The real moments on plutonium, and their order, may be quite different, or they may vanish.", "In its magnetic order, a distortion shifts atoms by up to 0.02 Å, which is averaged out in the structure that is given.", "The ground state's band edges weren't searched for again with spin–orbit coupling, so its gap with that may be too wide."]}, "run_times": {"this_property": ["HSE06 single point with band energies, 2 runs (48 atoms, 6 k-points, bands at 7 k-points, spin-polarised): 79 min to 2.6 h each on 32 vCPUs (Intel Xeon).", "PBEsol+U single point, 2 runs (48 atoms, 4 k-points, spin-polarised): 32 s to 1.8 min each on 16 vCPUs (Intel Xeon).", "PBEsol+U search for the lowest filling of the orbitals (48 atoms, 4 k-points, spin-polarised, light settings): 5.2 min on 16 vCPUs (Intel Xeon).", "r²SCAN single point with independent-particle optics, with its SCF unconverged, 4 runs (48 atoms, 48 k-points, spin-polarised): from 15 min (1 k-point for the optics, 166 empty bands) to 51 min (306 empty bands) on 16 vCPUs (Intel Xeon), summing to 2.2 h.", "r²SCAN single point with independent-particle optics, 2 runs (48 atoms, 48 k-points, spin-polarised): 43 min (1 k-point for the optics, 166 empty bands) and 2.8 h (306 empty bands, k·p interpolation between the k-points) on 32 vCPUs (Intel Xeon).", "Together these used 275 vCPU-hours."]}}